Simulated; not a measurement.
{"formula": "ReO2F3", "space_group": "P2_1/c", "property": "band gap under pressure", "method": {"name": "r²SCAN+rVV10, from cells of slightly less and more volume with the shape and atoms relaxed, at 0 K", "program": "dft", "known_error": "In our tests of r²SCAN on nine mostly stiff crystals without moments, the gap's dE/d ln V was on average 1.0 eV from the measured one and its dE/dP 7 meV per GPa, though a soft crystal's error per GPa can be many times that."}, "notes": ["Its molecules, chains or layers are only weakly bound to one another, so the modulus, and any slope per GPa, is rough.", "The slopes leave out spin–orbit coupling, which can change them.", "The remaining notes are on the crystal's structure and ground state.", "The gap of a halide in r²SCAN+rVV10 is typically 25 to 35% too narrow, by our tests.", "With spin–orbit coupling a gap in r²SCAN+rVV10 is usually too narrow, so it needn't be nearer the real one than the gap without."], "caution": "Some of these results are doubtful; see the notes after them.", "structure": {"cell": {"a": 5.363, "b": 4.817, "c": 12.336, "beta": 99.04}, "sites": [["Re", "4e", 0.1813, 0.2208, 0.3682], ["O", "4e", 0.2444, 0.0882, 0.9826], ["O", "4e", 0.3432, 0.5716, 0.9024], ["F", "4e", 0.0445, 0.0408, 0.2125], ["F", "4e", 0.1332, 0.6002, 0.1098], ["F", "4e", 0.4038, 0.1199, 0.7883]], "relaxed_in": "r²SCAN+rVV10", "starting_structure": "a calculated one from the Materials Project"}, "values": {"gap_slope_with_pressure_meV_per_GPa": -34.6, "gap_slope_with_log_volume_eV": 0.69, "least_direct_gap_slope_with_log_volume_eV": 0.68, "hydrostatic_bulk_modulus_GPa": 19.9}, "ground_state": {"method": "r²SCAN+rVV10", "program": "dft", "energy_above_hull_meV_per_atom": 0, "band_gap_eV": 4.1, "band_gap_with_spin_orbit_eV": 3.94, "magnetic_order": "none"}, "notes_on_the_results": {"notes": ["With 2% less and more volume (steps of 0.02 in ln V), and the shape and atoms relaxed, the pressure changes by +0.43 and −0.36 GPa, which is a bulk modulus of 19.9 GPa. Each 1% of volume changes a by 0.40%, b by 0.27% and c by 0.35%, and the angles too.", "The r²SCAN+rVV10 gap changes by −16 meV when squeezed and by +12 meV when stretched, so dE/d ln V is 0.69 eV and dE/dP is −34.6 meV per GPa.", "The least direct gap changes by −16 meV when squeezed and by +11 meV when stretched, so its dE/d ln V is 0.68 eV and its dE/dP is −34.3 meV per GPa.", "A slope of under 1 eV in the volume is within the method's error, so even its sign is unsure."]}, "run_times": {"this_property": ["r²SCAN+rVV10 relaxation in a fixed cell, 9 runs (24 atoms, 120 k-points): from 10 s (1 step) to 33 s (7 steps) on 16 vCPUs (AMD EPYC), summing to 3.3 min.", "r²SCAN+rVV10 single point with band energies, 3 runs (24 atoms, 32 k-points, bands at 45 k-points): 9 to 13 s each on 16 vCPUs (AMD EPYC), summing to 31 s.", "Together these used 62 vCPU-minutes."]}}